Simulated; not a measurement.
{"formula": "Cs3Cu2MnBr8", "space_group": "P-3m1", "property": "orbital make-up of the electronic states", "method": {"name": "r²SCAN+U+rVV10 (U = 1.7 eV on Mn), with Löwdin's projections of the states", "program": "our DFT code", "known_error": "In our tests on eleven compounds of Cr to Ni, VASP's U, which acts on other orbitals than our DFT code's, gave the d states 1 to 9 points more of the valence edge, in one made the lowest empty state another band's, and moved the d states' centre up by up to 0.4 eV and the anion's p down by up to 0.6 in the five where those were compared, while another choice of orbitals often changes a share by 10 to 60% of itself."}, "notes": ["Our DFT code projects the states on free atoms' orbitals, made orthogonal by Löwdin's method, and our own script averages over energy, so counts and shares are approximate.", "A shell's centre is the mean energy of the middle 80% of its filled states, over all its element's atoms, and its marks are the means around their 10% and 90% points. Its count includes its share of the bonds, so a formally empty shell has one too.", "Energies are from the Fermi level, and states are counted down to −12 eV, or −17 for Cs 5p and Br 4p. A shell may have gaps between its marks, so its centre is a mean and needn't be a level. Weight in a distant band can pull a mark far out, and the centre too.", "The U lowers the filled states of the shell that it acts on and raises the empty ones, so these figures depend on its size.", "Densities of states are of both spins, and are converged to about 5%, except beside narrow peaks and in dips. Those at the Fermi level are averaged over about 0.1 eV, so beside a steep edge they take in its tail.", "The empty d shell of Cs isn't projected on, though those of Ca, Sr and Ba are. So the other atoms' figures take in part of that weight, and can read up to about a fifth higher than they would beside one of those three.", "The rest of the states lies in shells that aren't named, such as most elements' outer s, or in no orbital, as between the atoms. Most metals' empty p shells aren't projected on, so their neighbours' counts and shares take in part of that weight.", "These states are calculated without spin–orbit coupling, which would split Br 4p and Cs 5p.", "The remaining notes are on the crystal's structure and ground state.", "r²SCAN binds monovalent Cu in halides too weakly against divalent Cu and the metal, by 0.3 to 0.5 eV for each Cu atom in our tests against measurement. So it makes the real CuCl, CuBr and CuI unstable, and halides with less Cu too stable.", "r²SCAN+U+rVV10 can choose the wrong magnetic order, or give one to a crystal that really has none."], "caution": "The crystal's structure or ground state is in some doubt; see the notes after the results.", "values": {"filled_shells": {"Cs 5p": {"electrons_per_atom": 6.0, "centre_eV": -7.68, "lower_mark_eV": -7.8, "upper_mark_eV": -7.5}, "Cu 3d": {"electrons_per_atom": 9.6, "centre_eV": -1.49, "lower_mark_eV": -3.2, "upper_mark_eV": -0.4}, "Mn 3d": {"electrons_per_atom": 5.2, "centre_eV": -4.28, "lower_mark_eV": -5.2, "upper_mark_eV": -2.3}, "Br 4p": {"electrons_per_atom": 5.6, "centre_eV": -2.53, "lower_mark_eV": -4.5, "upper_mark_eV": -0.9}}, "states_at_the_fermi_level_per_eV_per_atom": 0.39, "mean_states_per_eV_per_atom_in_ranges_from_the_fermi_level": {"−1.5 to 0 eV": 0.94, "−0.3 to 0 eV": 0.45, "0 to 0.3 eV": 0.24, "0 to 1.5 eV": 0.047}, "shares_at_the_fermi_level_percent": {"Cu 3d": 52, "Br 4p": 43, "Mn 3d": 3, "the rest": 2}, "states_at_the_fermi_level_per_eV_per_atom_of_its_element": {"Cu 3d": 1.42, "Mn 3d": 0.18, "Br 4p": 0.3}}, "structure": {"cell": {"a": 7.435, "c": 9.774}, "sites": [["Cs", "1a", 0, 0, 0], ["Cs", "2d", "1/3", "2/3", 0.3643], ["Cu", "2d", "1/3", "2/3", 0.7797], ["Mn", "1b", 0, 0, 0.5], ["Br", "2d", "1/3", "2/3", 1.0145], ["Br", "6i", 0.1628, 0.8372, 0.6677]], "relaxed_in": "r²SCAN+U+rVV10 (U = 1.7 eV on Mn)", "starting_structure": "a calculated one from the Alexandria database"}, "ground_state": {"method": "r²SCAN+U+rVV10", "program": "our DFT code", "energy_above_hull_meV_per_atom": 49, "magnetic_order": "ferrimagnetic", "kind_of_order_is_decided_in_this_method": false}, "notes_on_the_results": {"notes": ["Within 1.5 eV of the Fermi level the density of states, per eV and atom and averaged over about 0.1 eV, is highest (1.57) at −0.60 eV. It stays above half of that from −1.28 to −0.38 eV. Within 1.5 eV of the Fermi level it is lowest (0.000) at +1.40 eV.", "The remaining notes are on the crystal's structure and ground state.", "The magnetic order is undecided, since the lowest states are too close to rank with confidence.", "The Mn ions lie on a symmetry axis and, by a rough count from the net moment, may have their d level partly filled. Uniform strains that split it led to no clearly lower state, but no run started from a Jahn–Teller distortion that alternates from ion to ion. So r²SCAN+U+rVV10 could have missed a gap that needs such a distortion, or an order of the orbitals or charges.", "The electrons with a U may settle in several states, and this is the lowest that a search found in this cell.", "The ground state's Fermi level lies about 0.1 eV below a gap of about 2.5 eV, with 1 hole between them for every 14 atoms.", "The crystal comes out as a metal with its U, which suits insulators: a U favours moments, and an order of charges or orbitals that would open a gap can be missed."]}, "run_times": {"this_property": ["Our DFT code, r²SCAN+U+rVV10 single point with density of states (14 atoms, 144 k-points, 700-point k-mesh for the density of states, spin-polarised): 2.1 min on 16 vCPUs (Intel Xeon)."]}}